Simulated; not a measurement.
{"title": "On HfF₄(100) with one added HfF₄ unit, one Hf atom takes 1 OCH₃ in exchange for the surface's halide", "sort": "ligand exchange", "process": "A model of a step in thermal atomic layer etching. Materials and reagents are varied systematically, so this pair needn't be a known or workable etch.", "surface": "HfF₄(100) with one added HfF₄ unit. The reacting atom is the added Hf. As prepared it has 6 F as neighbours, of which 2 F are terminal. But the starting surface here is a rebuilt form that a search found, 0.09 eV below the prepared one in r²SCAN+rVV10, in which the Hf atom has 6 F as neighbours.", "notation": "Each energy is that of its equation's right side less the left, so it's negative where energy is released. What isn't in square brackets is a gas.", "series": [{"series": "On fluorides and fluorinated surfaces, a metal atom takes 1 OCH₃ in exchange for the surface's halide", "what_changes": "the surface", "here": "HfF₄(100) with one added HfF₄ unit"}, {"series": "On surfaces of HfF₄, a metal atom takes 1 OCH₃ in exchange for the surface's halide", "what_changes": "the face or the site", "here": "HfF₄(100) with one added HfF₄ unit"}, {"series": "On HfF₄(100) with one added HfF₄ unit, one Hf atom takes 1 of an anionic ligand in exchange for the surface's halide", "what_changes": "the ligand", "here": "OCH₃"}, {"series": "On HfF₄(100) with one added HfF₄ unit, one Hf atom takes one OCH₃ after another", "what_changes": "their number", "here": 1}], "method": {"slab": "The slab was cut from the crystal, at r²SCAN+rVV10's lattice, as a stoichiometric and nonpolar one whose ending the learned potential PET-MAD chose. Both its sides were relaxed in r²SCAN+rVV10 before its lowest atoms were held. One formula unit was then put on top, in the lowest place that the potential found, as a model of a rough surface. A search with that potential then led to a lower form of its top, which DFT confirmed and relaxed. For this record DFT relaxed all but the 54 held atoms of the slab's 165 (Hf₃₃F₁₃₂), in a periodic cell of 12.51 by 12.51 Å at 104° (1.52 nm²) that is 35 Å high.", "dft": "Plane-wave PAW DFT in our DFT code, with a cutoff of 570 eV (around which the plane waves fade out), the Γ point alone, Gaussian smearing of 0.02 eV and a dipole correction. Each gas is one molecule in a box, at the same cutoff. Structures were converged on r²SCAN+rVV10's own forces, to 0.03 eV/Å unless a doubt says otherwise, by our optimiser, in which a learned potential only chooses the next point. Each energy is then a single point with a search for lower electronic states, magnetic ones included. The values in HSE06-D3(BJ), rev-vdW-DF2, RPBE and ωB97M-V are such single points on r²SCAN+rVV10's structures, and not those methods' own minima or saddles. RPBE has no dispersion term, so can put a state that dispersion binds, as it does a large adsorbed molecule, far too high.", "search": "Each changed surface was searched with the potential PET-MAD-S 1.6, learned from r²SCAN without spin, with D3(BJ) added, in 144 to 480 relaxations from random starts, short hot dynamics, ligands placed anew and hops of anions. Only forms in which every ligand is whole and bonded to the reacting atom, and no other metal atom has moved by over 1.6 Å, were counted. Those counts include a deeper search, from new starts and with more moves of anions, for the surface without its Hf atom and 4 F. The vacancy was also searched without the limit on moves, which gained 0.1 eV at most. More starts were then made from these states' forms and their relatives' (with other ligands, or more or fewer, on this slab or a like one), and most were first relaxed and ranked with a second learned potential. Such a start led DFT to the given form of [the starting surface] and [the surface with 1 OCH₃ on its Hf atom and 1 F fewer]. This record's counts and times leave out that ranking, and the starts that weren't kept. Molecules' shapes and spins were searched with the learned potential OrbMol-v2. DFT relaxed the lowest one or few of each, and its own lowest is given. A lower form may exist.", "crystal": "The bulk crystal is HfF₄ in the space group C2/c, relaxed in r²SCAN+rVV10, with a 3×3×4 mesh of k-points."}, "known_errors": ["This sort missed our check against the temperatures at which chlorosilanes and TiCl₄ begin to etch fluoride powders, which tests only an order. Over 17 cases, the energy of an atom's whole removal from one flat face in r²SCAN+rVV10 put 28 of 38 like pairs (74%) in the measured order, where the mark was 75% and chance gives 50%. Those cases rest on seven slabs, and no other ligand or sort of surface was tested.", "A search with twice the effort and another seed led DFT to a form of one of the changed surfaces over 0.1 eV lower in 11 of 46 repeated cases (by up to 1.33 eV). Those repeats were made without any deeper search. On halides, slabs with 1.5 to 2.1 times the atoms changed 12 cases' energies by 0.076 eV on average (2.1% of their mean size), and by at most 0.22. VASP, on the same structures and where it found the same total moments, changed 26 cases' energies by 0.035 eV on average (1.3% of their mean size), and by at most 0.18. A finer k-mesh changed 24 cases' energies by 0.007 eV on average (0.2% of their mean size), and by at most 0.08.", "With two or more ligands on the atom, one search alone can miss a far lower form. ", "Molecules and crystals passed our check of the changes between like cases, against measured or tabulated enthalpies, which include the vibrations that these energies lack. r²SCAN+rVV10's mean errors, with their shares of the enthalpies' mean size, were 0.17 eV (5%) for 19 sublimations of halides, 0.10 eV (9%) for 13 gaseous dimers and adducts, 0.31 eV (33%) for 9 gas reactions that each exchange two to four F for Cl (half of it from InF₃ alone) and 0.33 eV (35%) for 4 reactions that form gaseous acetylacetonates. In the first two groups its values mostly lie above the enthalpies. On r²SCAN+rVV10's structures the four shares were 4, 8, 50 and 52% in HSE06-D3(BJ); 11, 10, 39 and 46% in rev-vdW-DF2; 43, 42, 41 and 53% in RPBE; 4, 5, 35 and 24% in ωB97M-V.", "Energies are electronic ones, extrapolated to no smearing, with no zero-point, thermal or entropy terms and no spin–orbit coupling. They hold for this slab and coverage, and the slab's size wasn't varied for this case.", "These are differences between minima. No barrier was calculated, nor any decomposition of the ligands, and each gas is the one written molecule, though some would condense or form larger ones."], "values": [{"quantity": "energy to take up the last ligand from its acid", "definition": "[the starting surface] + CH₃OH → [the surface with 1 OCH₃ on its Hf atom and 1 F fewer] + HF", "eV": {"r²SCAN+rVV10": -0.01, "HSE06-D3(BJ)": -0.02, "rev-vdW-DF2": 0.0, "RPBE": 0.4, "ωB97M-V": -0.04}, "agreement": "The 4 methods with dispersion span 0.04 eV."}, {"quantity": "energy for the atom to leave with its ligands", "definition": "[the surface with 1 OCH₃ on its Hf atom and 1 F fewer] → [the surface without its Hf atom and 4 F] + HfF₃(OCH₃)", "eV": {"r²SCAN+rVV10": 2.58, "HSE06-D3(BJ)": 1.94, "rev-vdW-DF2": 1.6, "RPBE": -0.77, "ωB97M-V": 2.64}, "agreement": "The 4 methods with dispersion agree on the sign, and span 1.04 eV, or 40% of r²SCAN+rVV10's value. RPBE, without dispersion, has the opposite sign to r²SCAN+rVV10."}, {"quantity": "energy for the atom to leave as its plain halide", "definition": "[the starting surface] → [the surface without its Hf atom and 4 F] + HfF₄", "eV": {"r²SCAN+rVV10": 2.21, "HSE06-D3(BJ)": 1.61, "rev-vdW-DF2": 1.27, "RPBE": -0.78, "ωB97M-V": 2.27}, "agreement": "The 4 methods with dispersion agree on the sign, and span 1.00 eV, or 45% of r²SCAN+rVV10's value. RPBE, without dispersion, has the opposite sign to r²SCAN+rVV10."}, {"quantity": "energy of the whole removal from this site", "definition": "[the starting surface] + CH₃OH → [the surface without its Hf atom and 4 F] + HfF₃(OCH₃) + HF", "eV": {"r²SCAN+rVV10": 2.57, "HSE06-D3(BJ)": 1.92, "rev-vdW-DF2": 1.6, "RPBE": -0.37, "ωB97M-V": 2.6}, "agreement": "The 4 methods with dispersion agree on the sign, and span 1.00 eV, or 39% of r²SCAN+rVV10's value. RPBE, without dispersion, has the opposite sign to r²SCAN+rVV10."}, {"quantity": "energy of the whole removal from the bulk crystal", "definition": "[one Hf atom's share of the bulk crystal] + CH₃OH → HfF₃(OCH₃) + HF", "eV": {"r²SCAN+rVV10": 3.09, "HSE06-D3(BJ)": 2.7, "rev-vdW-DF2": 2.31, "RPBE": 0.9, "ωB97M-V": 3.1}, "agreement": "The 4 methods with dispersion agree on the sign, and span 0.79 eV, or 26% of r²SCAN+rVV10's value. RPBE, without dispersion, has the same sign as r²SCAN+rVV10."}, {"quantity": "energy to take up the last ligand from another reagent", "definition": "[the starting surface] + Si(CH₃)₃(OCH₃) → [the surface with 1 OCH₃ on its Hf atom and 1 F fewer] + SiF(CH₃)₃", "eV": {"r²SCAN+rVV10": -0.55, "HSE06-D3(BJ)": -0.53, "rev-vdW-DF2": -0.5, "RPBE": -0.21, "ωB97M-V": -0.56}, "agreement": "The 4 methods with dispersion agree on the sign, and span 0.06 eV, or 11% of r²SCAN+rVV10's value. RPBE, without dispersion, has the same sign as r²SCAN+rVV10."}, {"quantity": "energy of the whole removal from this site by that reagent", "definition": "[the starting surface] + Si(CH₃)₃(OCH₃) → [the surface without its Hf atom and 4 F] + HfF₃(OCH₃) + SiF(CH₃)₃", "eV": {"r²SCAN+rVV10": 2.03, "HSE06-D3(BJ)": 1.41, "rev-vdW-DF2": 1.1, "RPBE": -0.98, "ωB97M-V": 2.08}, "agreement": "The 4 methods with dispersion agree on the sign, and span 0.98 eV, or 48% of r²SCAN+rVV10's value. RPBE, without dispersion, has the opposite sign to r²SCAN+rVV10."}], "notes": ["HSE06-D3(BJ), rev-vdW-DF2 and above all RPBE put the prepared surface below the rebuilt one, which shifts their values wherever only one side is rebuilt."], "states": {"about": "All of these are r²SCAN+rVV10's, unless a key names another method. An atom's number is its place in the cell, and a bonded neighbour is any atom within about 1.3 times the sum of the covalent radii. A slab's gap and edges are those of the whole thin slab at its k-points, surface states and underside included, so they aren't the material's own. Where a molecule has no bound empty level, its LUMO is a state of its box. The dipole is the whole cell's, and is positive where its positive end is on top. Numbers differ from state to state. Positions are those of the reacting atom, its ligands and their bonded neighbours, or of the atoms around a vacancy, with the vacuum along +z.", "each": [{"state": "the starting surface", "formula": "Hf₃₃F₁₃₂", "other_starts_relaxed_by_dft_lie_higher_by_eV": [0.09], "bonded_neighbours_Å": {"Hf161": "F165 1.88, F150 1.98, F163 2.03, F162 2.05, F144 2.06, F164 2.07"}, "bonds_that_tie_it_to_the_surface_Å": {"Hf161": [1.98, 2.03, 2.05, 2.06, 2.07]}, "bader_charges_e": {"Hf161": 2.91}, "gap_eV": {"r²SCAN+rVV10": 5.83, "HSE06-D3(BJ)": 7.43}, "band_edges_from_the_vacuum_eV": {"r²SCAN+rVV10": {"highest_filled": -10.15, "lowest_empty": -4.32}, "HSE06-D3(BJ)": {"highest_filled": -11.32, "lowest_empty": -3.89}}, "dipole_e_Å": 0.37, "positions_Å": "F144 2.66 -0.51 17.29; F150 2.11 -2.61 18.68; Hf161 2.89 -0.89 19.29; F162 3.44 1.08 19.09; F163 0.98 -0.21 19.30; F164 4.79 -1.47 18.71; F165 3.14 -1.11 21.14"}, {"state": "the surface with 1 OCH₃ on its Hf atom and 1 F fewer", "formula": "Hf₃₃CH₃OF₁₃₁", "other_starts_relaxed_by_dft_lie_higher_by_eV": [0.08, 0.08, 0.27, 0.43], "bonded_neighbours_Å": {"Hf161": "F162 1.89, F150 1.99, F164 2.04, F163 2.06, F144 2.07, O165 2.10"}, "bonds_that_tie_it_to_the_surface_Å": {"Hf161": [1.99, 2.04, 2.06, 2.07]}, "ligands'_bonds_to_metal_atoms_Å": ["OCH₃: O165–Hf29 2.14, O165–Hf161 2.10"], "rise_from_its_starting_place_Å": -0.04, "bader_charges_e": {"Hf161": 2.89, "O165": -1.22, "sum over the ligands": -0.61}, "gap_eV": {"r²SCAN+rVV10": 5.43, "HSE06-D3(BJ)": 6.78}, "band_edges_from_the_vacuum_eV": {"r²SCAN+rVV10": {"highest_filled": -9.44, "lowest_empty": -4.02}, "HSE06-D3(BJ)": {"highest_filled": -10.36, "lowest_empty": -3.58}}, "dipole_e_Å": 0.62, "positions_Å": "Hf29 5.76 -1.88 16.87; F144 3.46 1.05 19.06; F150 2.09 -2.64 18.67; Hf161 2.96 -0.95 19.25; F162 3.19 -1.10 21.11; F163 1.02 -0.22 19.24; F164 2.75 -0.57 17.25; O165 4.93 -1.52 18.81; C166 5.97 -1.26 19.81; H167 6.94 -1.61 19.44; H168 5.72 -1.81 20.72; H169 6.04 -0.19 20.00"}, {"state": "CH₃OH", "formula": "CH₄O", "bonded_neighbours_Å": {"H1": "O2 0.96"}, "bader_charges_e": {"H1": 0.56, "O2": -1.11}}, {"state": "HF", "formula": "HF", "bonded_neighbours_Å": {"H1": "F2 0.92"}, "bader_charges_e": {"H1": 0.72, "F2": -0.72}}, {"state": "the surface without its Hf atom and 4 F", "formula": "Hf₃₂F₁₂₈", "other_starts_relaxed_by_dft_lie_higher_by_eV": [0.29], "bonded_neighbours_Å": {"F144": "Hf24 1.88", "F149": "Hf32 1.87", "F160": "Hf29 1.87", "Hf24": "F144 1.88, F145 1.91, F123 2.11, F118 2.12, F132 2.16, F117 2.19, F133 2.23", "Hf25": "F143 1.87, F133 2.01, F119 2.02, F110 2.02, F124 2.04, F116 2.11", "Hf32": "F149 1.87, F111 2.06, F138 2.06, F135 2.07, F115 2.09, F140 2.13, F137 2.18", "Hf27": "8 F at 2.06 to 2.13"}, "gap_eV": {"r²SCAN+rVV10": 6.04, "HSE06-D3(BJ)": 7.61}, "dipole_e_Å": 0.0, "positions_Å": "Hf24 2.93 2.69 17.87; Hf25 -0.49 0.46 17.83; Hf27 2.47 -0.37 15.09; Hf32 2.19 -4.04 16.97; F144 3.65 1.93 19.43; F149 2.15 -3.84 18.83; F160 5.85 -2.02 18.85"}, {"state": "HfF₃(OCH₃)", "formula": "HfCH₃OF₃", "bonded_neighbours_Å": {"Hf1": "O5 1.88, F4 1.90, F2 1.90, F3 1.90"}, "bader_charges_e": {"Hf1": 2.74, "F2": -0.71, "F3": -0.71, "F4": -0.71, "O5": -1.25}, "homo_lumo_gap_eV": {"r²SCAN+rVV10": 7.13, "HSE06-D3(BJ)": 7.78}, "positions_Å": "Hf1 8.23 7.64 9.04; F2 8.88 6.08 8.16; F3 6.36 7.49 9.30; F4 9.09 7.81 10.72; O5 8.60 9.15 7.99; C6 8.89 10.29 7.21; H7 9.36 9.99 6.28; H8 7.96 10.83 6.98; H9 9.56 10.95 7.76"}, {"state": "HfF₄", "formula": "HfF₄", "bonded_neighbours_Å": {"Hf1": "F5 1.89, F2 1.89, F4 1.89, F3 1.89"}, "bader_charges_e": {"Hf1": 2.78, "F5": -0.69}}, {"state": "Si(CH₃)₃(OCH₃)", "formula": "SiC₄H₁₂O", "bonded_neighbours_Å": {"Si1": "O14 1.65, C6 1.86, C10 1.87, C2 1.87"}, "bader_charges_e": {"Si1": 3.05, "C10": -0.73, "O14": -1.42}}, {"state": "SiF(CH₃)₃", "formula": "SiC₃H₉F", "bonded_neighbours_Å": {"Si1": "F2 1.61, C11 1.86, C3 1.86, C7 1.86"}, "bader_charges_e": {"Si1": 3.06, "F2": -0.88, "C11": -0.75}}]}, "run_times": ["r²SCAN+rVV10 relaxation in our DFT code, with the learned potential PET-MAD choosing the steps, 11 runs (160 to 169 atoms): 95 to 265 s each on 16 vCPUs (AMD EPYC, AMD EPYC 9755, Intel Xeon).", "r²SCAN+rVV10 single point in our DFT code, with a search for lower electronic states, 11 runs (160 to 169 atoms): 277 to 495 s each on 16 vCPUs (AMD EPYC, AMD EPYC 9755, Intel Xeon).", "search for low forms with the learned potential PET-MAD and D3(BJ), 5 runs (160 to 169 atoms): 2,885 to 6,063 s each on 16 vCPUs (AMD EPYC).", "search for low forms with the learned potential PET-MAD and D3(BJ) (165 atoms): 3,298 s on 32 vCPUs (AMD EPYC).", "rev-vdW-DF2 single point in our DFT code, with a search for lower electronic states, 4 runs (160 to 169 atoms): 113 to 274 s each on 16 vCPUs (AMD EPYC, AMD EPYC 9755, Intel Xeon).", "RPBE single point in our DFT code, with a search for lower electronic states, 4 runs (160 to 169 atoms): 76 to 244 s each on 16 vCPUs (AMD EPYC, AMD EPYC 9755).", "HSE06-D3(BJ) single point in our DFT code, with a search for lower electronic states, 2 runs (165 to 169 atoms): 26 to 35 s each on one H100.", "ωB97M-V single point in our DFT code, with a search for lower electronic states, 2 runs (165 to 169 atoms): 86 to 99 s each on one H100.", "search for a molecule's low forms with the learned potential OrbMol-v2, 6 runs (2 to 18 atoms): 9 to 34 s each on 8 vCPUs (AMD EPYC, Intel Xeon).", "r²SCAN+rVV10 relaxation of a molecule in our DFT code, with the learned potential OrbMol-v2 choosing the steps, 6 runs (2 to 18 atoms): 12 to 27 s each on 16 vCPUs (AMD EPYC).", "r²SCAN+rVV10 single point of a molecule in our DFT code, with a search for lower electronic states, 6 runs (2 to 18 atoms): 32 to 66 s each on 8 vCPUs (AMD EPYC).", "rev-vdW-DF2 single point of a molecule in our DFT code, with a search for lower electronic states, 6 runs (2 to 18 atoms): 18 to 58 s each on 8 vCPUs (AMD EPYC).", "RPBE single point of a molecule in our DFT code, with a search for lower electronic states, 6 runs (2 to 18 atoms): 9 to 42 s each on 8 vCPUs (AMD EPYC).", "HSE06-D3(BJ) single point of a molecule in our DFT code, with a search for lower electronic states, 3 runs (2 to 14 atoms): 19 to 38 s each on 8 vCPUs (AMD EPYC).", "ωB97M-V single point of a molecule in our DFT code, with a search for lower electronic states, 2 runs (2 to 6 atoms): 66 to 80 s each on 8 vCPUs (AMD EPYC).", "HSE06-D3(BJ) single point in our DFT code, with a search for lower electronic states, 2 runs (160 atoms): 26 to 27 s each on one H200.", "ωB97M-V single point in our DFT code, with a search for lower electronic states, 2 runs (160 atoms): 71 to 72 s each on one H200.", "HSE06-D3(BJ) single point of a molecule in our DFT code, with a search for lower electronic states, 3 runs (5 to 18 atoms): 9 to 11 s each on one H200.", "ωB97M-V single point of a molecule in our DFT code, with a search for lower electronic states, 3 runs (9 to 18 atoms): 18 to 20 s each on one H200.", "ωB97M-V single point of a molecule in our DFT code, with a search for lower electronic states (5 atoms): 17 s on one H100.", "a run of our DFT code that needed more memory (14 atoms): 55 s on 8 vCPUs (AMD EPYC).", "r²SCAN+rVV10 single point of the bulk crystal in our DFT code, with a search for lower electronic states (30 atoms): 32 s on 16 vCPUs (AMD EPYC).", "rev-vdW-DF2 single point of the bulk crystal in our DFT code, with a search for lower electronic states (30 atoms): 13 s on 16 vCPUs (AMD EPYC).", "RPBE single point of the bulk crystal in our DFT code, with a search for lower electronic states (30 atoms): 12 s on 16 vCPUs (AMD EPYC).", "HSE06-D3(BJ) single point of the bulk crystal in our DFT code, with a search for lower electronic states (30 atoms): 26 s on one H200.", "ωB97M-V single point of the bulk crystal in our DFT code, with a search for lower electronic states (30 atoms): 43 s on one H200."]}